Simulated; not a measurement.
{"formula": "WCoNiRu", "space_group": "Pmmm", "property": "plasma frequency and Fermi velocity", "method": {"name": "r²SCAN", "program": "The DFT code and BoltzTraP2 26.3.1", "known_error": "In our tests on 28 metals, its plasma frequencies missed the measured ones by 13% in the median and were mostly too high, most of all in the magnets Fe and FeSn, at 1.7 and 2.6 times the measured."}, "notes": ["BoltzTraP2 interpolated the bands from 2288 irreducible k-points. The sums over the Fermi surface are at 300 K, without spin–orbit coupling. The plasma frequency is Drude's, unscreened. All electrons are taken to have one mean free path λ, which isn't calculated. Correlations that make electrons heavier are left out.", "These are the figures of the magnetic order that is given, and can change much with that order.", "The remaining notes are on the crystal's structure and ground state.", "r²SCAN puts the magnetic metals Cr, Fe and Co too low in energy beside many of their compounds, so one that has been made can seem unstable, most of all where that element is among its competing phases.", "r²SCAN can give a metal moments that are too large, or that the real one lacks, and can choose the wrong order."], "structure": {"cell": {"a": 3.649, "b": 3.682, "c": 3.733}, "sites": [["W", "1a", 0, 0, 0], ["Co", "1d", 0.5, 0, 0.5], ["Ni", "1g", 0, 0.5, 0.5], ["Ru", "1f", 0.5, 0.5, 0]], "relaxed_in": "r²SCAN", "starting_structure": "a calculated one from the Alexandria database"}, "values": {"plasma_frequency_eV": 3.98, "rms_fermi_velocity_1e5_m_per_s": 3.92, "resistivity_times_mean_free_path_1e-16_ohm_m2": 13.8, "lowest_plasma_frequency_eV": 3.6, "highest_plasma_frequency_eV": 4.52, "resistivity_times_mean_free_path_along_best_axis_1e-16_ohm_m2": 10.6, "resistivity_times_mean_free_path_along_worst_axis_1e-16_ohm_m2": 16.7}, "ground_state": {"method": "r²SCAN", "program": "dft", "energy_above_hull_meV_per_atom": 61, "magnetic_order": "antiferromagnetic"}, "notes_on_the_results": {"notes": ["The plasma frequency is 4.52 eV along a, 3.78 along c and 3.60 along b, with a root mean square of 3.98. On their own k-mesh, these sums have 0.50 states per eV and atom at the Fermi level.", "The resistivity times λ is 10.6 × 10⁻¹⁶ Ω m² along a, 15.7 along b and 16.7 along c, with a harmonic mean of 13.8."]}, "run_times": {"this_property": ["r²SCAN single point with band energies, 11 runs (8 atoms, 2,352 k-points, spin-polarised): from 33 s to 2.0 min (both of those: bands at 320 k-points) on 16 vCPUs (Intel Xeon), summing to 12 min.", "BoltzTraP2, band interpolation and Boltzmann transport, 4 runs (8 atoms, 16 bands): from 7 s (144 irreducible k-points) to 31 s (2,288 irreducible k-points) on 4 vCPUs, summing to 59 s.", "Together these used 3.4 vCPU-hours."]}}